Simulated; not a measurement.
{"formula": "Cu3AsS4", "space_group": "I-42m", "property": "Bader charges", "method": {"name": "r²SCAN, with Bader's analysis of the density", "program": "our DFT code", "known_error": "In our tests on over 100 crystals, our DFT code's and VASP's mean charges of an element differed by 0.01 e in the median, and by about 0.3 e at most, in perchlorates, where our DFT code's match a calculation with all the electrons."}, "notes": ["A Bader charge is not an oxidation state: in a salt it's usually smaller, and in an alloy it also counts how the atoms share the space.", "Our own script averages the atoms' charges, and gives any maximum of the density on a bond between two like atoms of a non-metal or metalloid to those atoms.", "Electrons between the atoms, as in an electride, count as an atom's unless the density has a maximum there.", "The remaining notes are on the crystal's structure and ground state.", "r²SCAN puts Cu's and Ag's filled d levels too high, so such a compound's gap is typically 0.6 to 1.1 eV too narrow, and can close."], "structure": {"cell": {"a": 5.258, "c": 10.481}, "sites": [["Cu", "2a", 0, 0, 0], ["Cu", "4d", 0, 0.5, 0.25], ["As", "2b", 0, 0, 0.5], ["S", "8i", 0.2531, 0.2531, 0.1258]], "relaxed_in": "r²SCAN", "starting_structure": "a calculated one from the Materials Cloud three-dimensional crystals database, as copied in the data set Massive Atomic Diversity"}, "values": {"mean_charges_e": {"Cu": 0.57, "As": 1.0, "S": -0.68}, "mean_basin_volumes_Å3": {"Cu": 13.4, "As": 15.7, "S": 22.3}}, "ground_state": {"method": "r²SCAN", "program": "our DFT code", "energy_above_hull_meV_per_atom": 22, "magnetic_order": "none"}, "run_times": {"this_property": ["Our DFT code, r²SCAN single point with Bader charges (8 atoms, 600 k-points): 17 s on 4 vCPUs (AMD EPYC)."]}}